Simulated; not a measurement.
{"formula": "BaSr3F8", "space_group": "Pm-3m", "property": "point defect", "of": {"defect": "La on Ba's site"}, "method": {"name": "r²SCAN supercell at one k-point, searched from several starting structures in PBEsol, relaxed in VASP, given its energies by single points in our DFT code, corrected for its size, and set against HSE06's band edges", "program": "VASP 6.6.1 for the supercells' structures, with our DFT code for their energies, our DFT code for the band edges and the permittivity, and pydefect 0.10.1 for the correction", "known_error": "Twenty donors' levels were 0.15 eV from measured ones on average, but the seven deeper than 0.1 eV were 0.4 off and the worst 1.4; formation energies were 0.5 eV off for Schottky and Frenkel pairs, nearly all in halides, and a like calculation of neutral oxygen vacancies was 0.8 eV off. All those tests but the oxygen vacancies' had VASP's energies for the supercells, and not our DFT code's. The cells weren't relaxed again in our DFT code, which would usually change the energies only slightly."}, "notes": ["Charges from +1 to −1 were calculated, in a supercell of 48 atoms whose images lie 10.2 Å apart. There, at one mean-value k-point, away from Γ, VASP relaxed ten defect structures with PBEsol, and then, with r²SCAN, the best at each charge that the defect held. A relaxation stops, often at its first step in the second functional, once it is predicted to gain under 4 meV more in the first or 8 meV in the second, and that gain is counted. One that runs out of steps may have up to 50 meV left. The size correction (after Kumagai and Oba) uses a static permittivity of 7.0.", "Where La has a partly filled d or f shell, its levels are less sure, since r²SCAN misplaces such a shell.", "The remaining notes are on the crystal's structure and ground state.", "The gap of a halide in r²SCAN is typically 25 to 35% too narrow, by our tests."], "caution": "Some of these results are doubtful; see the notes after them.", "values": {"host_band_gap_eV": 8.62, "stable_charges": [1, 0], "further_charges_may_be_stable": true, "transition_levels": [{"charges": "+1/0", "above_valence_band_eV": null, "below_conduction_band_eV": null}], "formation_energy_with_fermi_level_at_valence_band_top_eV": {"+1": -7.29, "0": null}, "formation_energy_with_fermi_level_in_mid_gap_eV": -2.98, "growth_for_these_energies": {"favours_the_defect": "most", "chemical_potentials_from_elements_at_0_K_eV": {"La": 0.0, "Ba": -0.45}, "in_equilibrium_with": ["the phases into which the crystal would decompose, in its place", "elemental La", "solid BaF₂ from the Materials Project", "solid Ba₄La₃F₁₇ (structure by analogy)"]}, "unpaired_electrons": {"+1": 0, "0": 1}}, "structure": {"cell": {"a": 5.894}, "sites": [["Ba", "1a", 0, 0, 0], ["Sr", "3c", 0, 0.5, 0.5], ["F", "8g", 0.2574, 0.2574, 0.2574]], "relaxed_in": "r²SCAN", "starting_structure": "a calculated one from the Alexandria database"}, "ground_state": {"method": "r²SCAN", "program": "our DFT code", "energy_above_hull_meV_per_atom": 14, "magnetic_order": "none"}, "notes_on_the_results": {"notes": ["Aligned by the mean electrostatic potential, HSE06's valence-band top lies 1.02 eV below r²SCAN's, and its conduction-band bottom 0.39 eV above r²SCAN's, whose gap is 7.22 eV with the supercell's settings. Unless it is said below, a deep level stays put while those edges move, so its depth changes by that edge's shift.", "The formation energies and levels are from single points in our DFT code with r²SCAN, at the same k-point, on the structures that VASP relaxed: the perfect cell's and the defect's at charges of +1 and −1, and also as the trapped electron distorts it. The elements' energies are our DFT code's too, as the chemical potentials are. The structures, the spins, the orbitals that decide which states count and the relaxation that follows a capture are VASP's. So are r²SCAN's own gap and band edges above.", "It isn't known whether the defect can turn negative.", "At a charge of +1, it has 8 F at 2.44 Å, where Ba had 8 F at 2.63 Å. At a charge of 0 the defect has the localised electron. 99% of its orbital is on one La. The La's 8 bonds to F, of 2.44 Å, lengthen by between 0.13 and 0.18 Å.", "These energies put the crystal 14 meV per atom above its competing phases of other formulas, which is within the functional's error, so it is taken as level with them, which narrows the chemical potentials' range or fixes them.", "The following capture's numbers are only for information, and aren't settled, since the energy of one of its two charges isn't. At a charge of 0 the defect can capture a hole from the valence-band top, which frees 6.21 eV. The atoms then move, by 2.2 amu^½ Å in mass-weighted distance, and give 1.90 eV to phonons, so the emission peaks at 4.31 eV. Of that relaxation, 0.79 eV is the correction for the cell's size, mostly for the ions' polarisation beyond it. The motion and its forces are only those within the cell. By the forces that set off that motion, the phonons' mean energy is 42 meV, and so the Huang–Rhys factor is 45. That makes the band 0.66 eV wide at half its height in the cold, and 0.81 eV at 300 K. The two states' parabolas cross 2.5 eV up, which is the classical barrier to capture without light. Any error in HSE06's gap passes into these energies.", "These further numbers aren't settled. A state at a charge of −1 isn't counted, since this method can't put a further, loosely held electron on the same footing as the trapped first one. If it is counted, then by r²SCAN's own states, at +1 and −1, without the trapped one, (+1/−1) lies 0.16 eV below the conduction-band bottom.", "At a charge of 0 the electron settles on La, whose empty 4f levels r²SCAN puts too low, so that charge's energy and levels aren't settled.", "These numbers aren't settled, and are only for information. With the Fermi level at the valence-band top, the formation energy came out at −1.08 eV at a charge of 0. A localised carrier's energy is from an orbital of the distorted cell without it, and moves with its band edge from r²SCAN to HSE06. Counted from the valence-band top, the runs put the level (+1/0) at 6.21 eV.", "F₂ is taken as no richer than at 1000 K and 1 bar, and all else is at 0 K. With the Fermi level less than 7.29 eV above the valence-band top its energy is below zero, so it would form until it had pushed the Fermi level back.", "Only the nearest neighbours are listed, so longer bonds may be left out. HSE06 often makes so wide a gap too narrow, by a few tenths of an eV or, in the widest, by over 2 eV, so levels may lie further from one edge or both than is given, and one just inside the true gap may be missed. The edges' error also passes into the formation energies of charged states, and of those with a shallow or localised carrier.", "Since r²SCAN puts La's 4f levels too low, the charge of 0 may not be stable at all."]}, "run_times": {"this_property": ["Our DFT code, r²SCAN single point (12 atoms, 54 k-points): 6 s on 4 vCPUs (AMD EPYC).", "Our DFT code, HSE06 single point (12 atoms, 32 k-points): 12 s on 16 vCPUs (AMD EPYC).", "Our DFT code, r²SCAN single point with band energies (12 atoms, 5×5×5 k-mesh, bands at 4 k-points): 7 s on 4 vCPUs (AMD EPYC).", "Our DFT code, r²SCAN DFPT Γ-point phonons, permittivity and Born charges with their ground state (12 atoms, 54 k-points, further k-points of its own for the field's response): 15 s on 16 vCPUs (AMD EPYC).", "pydefect, finite-size charge corrections, 17 runs: 2 to 3 s each on 4 vCPUs (AMD EPYC), summing to 45 s.", "Our DFT code, r²SCAN single point, 4 runs (48 atoms, 1 k-point): from 31 s to 77 s (spin-polarised, charged cell) on 4 vCPUs (Intel Xeon), summing to 3.1 min.", "Our DFT code, r²SCAN single point with band energies (12 atoms, 5×5×5 k-mesh, bands at 14 k-points): 26 s on 4 vCPUs (Intel Xeon).", "Its runs, timed or not, include those on the perfect crystal, and any on an element, but not those behind its hull of competing phases."]}}